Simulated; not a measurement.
{"formula": "Zr(PO4)F", "space_group": "C2/c", "property": "point defect", "of": {"defect": "Fe on Zr's site"}, "method": {"name": "r²SCAN supercell at one k-point, searched from several starting structures in PBEsol, corrected for its size, and set against HSE06's band edges", "program": "VASP 6.6.1, with our DFT code for the band edges and the permittivity, and pydefect 0.10.1 for the correction", "known_error": "Twenty-nine levels of Ti to Cu, nearly all in tetrahedral semiconductors, were 0.2 eV from measured ones on average, but both in gaps of over 3.5 eV were 0.8 too high; formation energies were 0.5 eV off for Schottky and Frenkel pairs, nearly all in halides, and a like calculation of neutral oxygen vacancies was 0.8 eV off."}, "notes": ["Charges from 0 to −4 were calculated, in a supercell of 70 atoms whose images lie 10.7 Å apart. There, at one mean-value k-point, away from Γ, VASP relaxed 27 defect structures with PBEsol, and then, with r²SCAN, the best at each charge that the defect held. A relaxation stops, often at its first step in the second functional, once it is predicted to gain under 4 meV more in the first or 8 meV in the second, and that gain is counted. One that runs out of steps may have up to 50 meV left. The size correction (after Kumagai and Oba) uses a static permittivity of 7.9 to 10.6 by axis.", "Only the nearest neighbours are listed, so longer bonds may be left out.", "The remaining notes are on the crystal's structure and ground state.", "The gap in r²SCAN is typically 20 to 30% too narrow, by our tests."], "caution": "Some of these results are doubtful; see the notes after them.", "values": {"stable_charges": null, "transition_levels": null, "formation_energy_with_fermi_level_at_valence_band_top_eV": null, "formation_energy_with_fermi_level_in_mid_gap_eV": null}, "structure": {"cell": {"a": 7.717, "b": 7.373, "c": 7.715, "beta": 117.81}, "sites": [["Zr", "4c", 0.25, 0.25, 0], ["P", "4e", 0, 0.1303, 0.25], ["O", "8f", 0.0978, 0.2494, 0.1585], ["O", "8f", 0.1553, 0.0084, 0.408], ["F", "4e", 0, 0.6632, 0.25]], "relaxed_in": "r²SCAN", "starting_structure": "a guess, made by putting other elements into another crystal's structure, and relaxing or resizing it with learned potentials"}, "ground_state": {"method": "r²SCAN", "program": "our DFT code", "energy_above_hull_meV_per_atom": 7, "magnetic_order": "none"}, "notes_on_the_results": {"notes": ["The band edges are HSE06's, by our DFT code, 6.1 eV apart. Aligned by the mean electrostatic potential, HSE06's valence-band top lies 0.80 eV below r²SCAN's, and its conduction-band bottom 0.42 eV above r²SCAN's, whose gap is 4.91 eV with the supercell's settings. Unless it is said below, a deep level stays put while those edges move, so its depth changes by that edge's shift.", "The defect's levels aren't settled, since at a charge of 0 and −4 a run didn't finish or didn't settle.", "The study goes on without counting those runs of the defect, so none of the numbers below is settled. That leaves no calculated state at a charge of −4, though one there may be stable. It may lie far lower, so any formation energy below may be far too high, and any charge beyond those that were calculated is a guess. As the Fermi level rises through the gap, the defect's charge goes from 0 to −1, then −2. (0/−1) lies 1.53 eV above the valence-band top and 4.61 eV below the conduction-band bottom. (−1/−2) lies 4.64 eV above the valence-band top and 1.49 eV below the conduction-band bottom.", "At a charge of −2, with four unpaired electrons and 95% of the atoms' spin on one Fe, it has 4 O at 2.06 Å and 2 F at 2.21 Å, where Zr had 4 O at 2.05 Å and 2 F at 2.09 Å. At a charge of −1, with five unpaired electrons and 87% of the atoms' spin on one Fe, it has 4 O at 1.94 to 2.00 Å and 2 F at 2.09 Å, where Zr had 4 O at 2.05 Å and 2 F at 2.09 Å. At a charge of 0, with four unpaired electrons and 88% of the atoms' spin on one Fe, it has 4 O at 1.84 to 1.93 Å and 2 F at 2.09 Å, where Zr had 4 O at 2.05 Å and 2 F at 2.09 Å.", "Formation energy, not settled: 0.38 eV with the Fermi level in mid-gap (1.92 eV at the valence-band top and −4.18 eV at the conduction-band bottom), under the conditions of growth that favour the defect most, with chemical potentials, counted from the elements at 0 K, of −2.57 eV for Fe and −9.36 eV for Zr, in equilibrium with O₂ gas at 1000 K and 1 bar, solid ZrP₂O₇ (structure by analogy), solid Zr₂O(PO₄)₂ from the Materials Project and solid Fe₂O₃ from the Materials Project. Where the energy is below zero, the defect would form until it had moved the Fermi level. These energies put the crystal 7 meV per atom above its competing phases of other formulas, which is within the functional's error, so it is taken as level with them, which narrows the chemical potentials' range or fixes them.", "At a charge of 0 the defect can capture an electron from the conduction-band bottom, which frees 4.61 eV. Its luminescence isn't settled, since its levels aren't, so these numbers are only for information. The atoms then move, by 1.9 amu^½ Å in mass-weighted distance, and give 1.15 eV to phonons, so the emission peaks at 3.46 eV. Of that relaxation, 0.47 eV is the correction for the cell's size, mostly for the ions' polarisation beyond it. The motion and its forces are only those within the cell. By the forces that set off that motion, the phonons' mean energy is 106 meV, and so the Huang–Rhys factor is 11. That makes the band 0.82 eV wide at half its height in the cold, and 0.84 eV at 300 K. The two states' parabolas cross 2.6 eV up, which is the classical barrier to capture without light. Any error in HSE06's gap passes into these energies.", "At a charge of 0, −3 and −4 at least one starting structure didn't settle, or rearranged the whole cell, and is left out. Where Fe has a partly filled d or f shell, its levels are less sure, since r²SCAN misplaces such a shell. No run was made at a positive charge, since the search stops where PBEsol shows no level of the defect's own for more holes, so such a state isn't ruled out."]}, "run_times": {"this_property": ["Our DFT code, r²SCAN single point (14 atoms, 45 k-points): 8 s on 4 vCPUs (Intel Xeon).", "Our DFT code, HSE06 single point with band energies (14 atoms, 45 k-points, bands at 5 k-points): 53 s on 16 vCPUs (Intel Xeon).", "Our DFT code, r²SCAN single point with band energies (14 atoms, 96 k-points, bands at 4 k-points): 11 s on 4 vCPUs (Intel Xeon).", "Our DFT code, r²SCAN DFPT Γ-point phonons, permittivity and Born charges with their ground state (14 atoms, 45 k-points, further k-points of its own for the field's response): 35 s on 16 vCPUs (Intel Xeon).", "pydefect, finite-size charge corrections, 22 runs: 1 to 3 s each on 4 vCPUs, summing to 49 s.", "Its runs, timed or not, include those on the perfect crystal, and any on an element, but not those behind its hull of competing phases."]}}